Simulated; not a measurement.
{"formula": "ScZn5", "space_group": "C2/m", "property": "optical response and colour of a metal", "method": {"name": "r²SCAN", "program": "dft", "known_error": "In our tests on 21 metals, its reflectance near 633 nm missed the measured one by 4 percentage points in the median, but by 19 to 28 in copper, TiN and AuAl₂, and in an earlier test by 38 in VN."}, "notes": ["The spectrum is that of independent particles, without local fields or spin–orbit coupling. The free electrons' damping isn't calculated, but taken as 0.1 eV. The transitions between bands are smeared by 0.1 eV, and their lifetimes, which would smooth peaks and dips, are left out.", "A reflectance is a flat surface's at normal incidence, and the colour is that of its mirror reflection in daylight. They and ε are means over polarisations. The film is free-standing and has that mean ε, and the sunlight is AM1.5G. The sphere is far smaller than the wavelength, and a value for a range is a mean over photon energy. The dip is the lowest clear local minimum from 390 to 750 nm, and its place is only rough.", "The lowest plasmon is taken as the first energy at which ε₁ rises through zero with an ε₂ under 2, or under 5 if that zero is sharp. The strongest peak of energy loss can lie far higher. Over 8 eV ε₁ often grazes zero, so the plasmon can be many eV wide, and another zero could have counted. Its energy hasn't been tested against measurement."], "caution": "The crystal's structure or ground state is in some doubt; see the notes after the results.", "values": {"unscreened_plasma_energy_of_free_electrons_eV": 5.95, "least_unscreened_plasma_energy_over_polarisations_eV": 5.38, "polarisation_of_plasmon_and_onset": "in the direction in which the crystal conducts best", "lowest_plasmon_eV": 13.23, "interband_onset_eV": null, "reflectance_percent": {"450 nm": 54, "550 nm": 55, "633 nm": 57, "650 nm": 58}, "permittivity_at_633_nm": {"ε1": -3.9, "ε2": 19}, "dip_in_reflectance": {"wavelength_nm": 490, "reflectance_percent": 52}, "interband_ε2": {"0.5 eV": 49, "0.75 eV": 45, "1 eV": 35, "1.25 eV": 26, "1.5 eV": 20, "2 eV": 19, "3 eV": 17, "5 eV": 7.4}, "plasmonic_quality_−ε1/ε2_at_633_nm": 0.2, "colour_CIELAB": {"L*": 79, "a*": 2, "b*": 1, "C*": 2}, "sunlight_absorbed_by_an_opaque_piece_percent": 36, "daylight_through_a_10_nm_film_percent": 25, "width_of_hyperbolic_range_eV": 0.0, "absorption_of_a_small_sphere_in_water_um2_per_um3": {"400 to 700 nm": 14, "700 to 1350 nm": 5.1}, "mean_interband_ε2_from_800_to_2500_nm": 35}, "structure": {"cell": {"a": 7.689, "b": 4.262, "c": 5.797, "beta": 97.32}, "sites": [["Sc", "2a", 0, 0, 0], ["Zn", "2c", 0, 0, 0.5], ["Zn", "4i", 0.3097, 0, 0.7435], ["Zn", "4i", 0.3631, 0, 0.2565]], "relaxed_in": "r²SCAN", "starting_structure": "a calculated one from the Alexandria database"}, "ground_state": {"method": "r²SCAN", "program": "dft", "energy_above_hull_meV_per_atom": 39, "magnetic_order": "none"}, "notes_on_the_results": {"notes": ["The free electrons' plasma energy is 5.95 eV (6.8 at 13° from c, 5.6 along b and 5.4 at 20° from a). The plasmon is given for light polarised in the direction in which the crystal conducts best. With the transitions between bands, the lowest plasmon lies at 13.23 eV, where that polarisation's ε₁ rises through zero and ε₂, with the free electrons' part, is 0.62.", "For light polarised in the direction in which the crystal conducts best, the ε₂ of the transitions between bands is already over 1 at 0.3 eV, the lowest energy that is looked at, so no onset is given. A clear window, in which it stays under 1 just above the plasmon, is looked for only where the plasmon lies under 5 eV.", "At 633 nm, by axis, ε is −11 + 20i at 9° from c, −1.7 + 18i along b and 0.68 + 20i nearly perpendicular to the bc plane. Depending on the polarisation, the reflectance runs from 54 to 61%, a contrast of 7 points.", "The absorption of a small sphere of it in water has no strong, clear peak between 0.5 and 5 eV, but rises to 56 μm² per μm³ by 5 eV. The sphere's plasmon needs ε₁ near −3.5 and a small ε₂.", "From 1.58 eV to 3.32 eV, ε₁ is negative for one polarisation and positive for another. But to count as hyperbolic it has to be larger in size than ε₂ in both, and no such range is 0.05 eV wide. Within that stretch it comes nearest at 2.60 eV, where ε is −8.4 + 14i perpendicular to the ab plane and 5.2 + 17i along a.", "The remaining notes are on the crystal's structure and ground state.", "Another structure of this formula, one built by analogy with a form of LuZn₅, in space group P6_3/mmc, lies 21 meV per atom below the crystal."]}, "run_times": {"this_property": ["r²SCAN single point with independent-particle optics (6 atoms, 600 k-points, 71 bands, k·p interpolation between the k-points): 75 s on 4 vCPUs (AMD EPYC)."]}}